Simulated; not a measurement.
{"material": "amorphous Ge₃₇Te₆₃", "family": "selector and phase-change alloys", "design": {"base": "Te", "second": "Ge", "second_percent": 37, "third": null, "third_percent": 0, "fourth": null, "fourth_percent": 0}, "nominal_atomic_percent": {"Ge": 37.0, "Te": 63.0}, "method": "One cell of this glass, which learned potentials quenched from the melt and DFT then relaxed. One cell's values scatter about the glass's. The melts were cooled under a load, which was chosen to bring six trial glasses near their measured densities. So fast a quench leaves more disorder than a real glass has, and the composition may really crystallise or unmix. VASP then calculated the cells in r²SCAN+rVV10 at one k-point, without spin. A cell counts as relaxed if no force is over 0.15 eV/Å. A learned potential proposes how the ions follow a strain or a field, and directions in which it slides are pinned. That can leave one cell's modulus a fifth too high. The moduli are Voigt's averages, an upper bound. Neighbours are counted within 0.4 Å of the sum of their covalent radii but not across four-membered rings, and their means are over the atoms. The mean bond length averages each kind of bond's median. The formation energy is from the elements' crystals and molecules, whose runs had their own cutoff and k-meshes, with no correction. The electrons' responses are plain r²SCAN's. The spectrum is of independent electrons on a finer mesh, with the empty bands raised by HSE06's shift. Tauc's line is fitted where α is 100,000 to 400,000 per cm. The index is at 1550 nm, from that spectrum alone. The index leaves out the defects' absorption, below the Tauc gap or under 0.25 eV in r²SCAN. A nearly gapless cell's index can be a fifth from the others'.", "check_against_measurements": {"summary": "Against measurements on chalcogenide films and glasses, this method's mean error, and its root-mean-square error in a change, were: density 3% low and 4% (32 cases, and 1 with no value); Young's modulus 14% low and 20% (32 cases); index 7% high and 11% (18 cases); dielectric constant κ 4% high and 24% (8 cases, and 2 with no value); Tauc gap 22% low and 29% (27 cases). Over amorphous materials of all sorts, they were 1% high and 2% for 50 bond lengths, and 1% high and 13% for 53 coordination numbers. Between like materials the Tauc gap did no better than predicting no change. There were too few cases to judge dielectric constant κ. No formation energy or thermal conductivity was compared.", "properties": {"density": {"bar": "met", "least_change_taken_as_resolved": "10%"}, "Young's modulus": {"bar": "missed, with an error in a change of 20%, against a bar of 13% and 44% for predicting no change", "least_change_taken_as_resolved": "22%"}, "refractive index": {"bar": "missed, with an error in a change of 11%, against a bar of 3.5% and 22% for predicting no change", "least_change_taken_as_resolved": "13%"}, "mean bond length": {"bar": "missed, with an error in a change of 2.7% among films, against a bar of 2% and 22% for predicting no change", "least_change_taken_as_resolved": "4%"}, "mean coordination number": {"bar": "missed, with an error in a change of 13% (15% among films), against a bar of 10% and 69% for predicting no change", "least_change_taken_as_resolved": "17%"}}, "failed": {"Tauc gap, between like materials": "an error in a change of 29%, against a bar of 9% and 24% for predicting no change"}}, "doubts": ["Its gap in r²SCAN is under 0.25 eV on the spectrum's finer mesh, and defect levels often inflate such a cell's ε∞, which here is 15.1."], "atoms_in_the_cell": {"Ge": 37, "Te": 63}, "density_g_per_cm3": 5.32, "youngs_modulus_gpa": 19.708, "mean_coordination": 2.8, "mean_bond_length_angstrom": 2.678, "formation_energy_ev_per_atom": 0.055, "static_dielectric_constant": 24.824, "refractive_index": 4.266, "tauc_gap_ev": 0.549, "bulk_modulus_gpa": 16.699, "shear_modulus_gpa": 7.561, "electronic_dielectric_constant": 15.113, "hse06_gap_between_levels_at_gamma_ev": 0.608, "failures": [], "structure_from_the_learned_potential": {"cubic_cell_side_angstrom": 14.765, "positions_angstrom": {"Ge": [[2.123, 4.164, 8.408], [3.739, 5.621, 5.538], [9.416, 12.782, 4.023], [12.355, 8.241, 8.069], [14.496, 1.184, 9.368], [14.023, 9.482, 11.52], [7.606, 4.776, 0.86], [2.861, 6.113, 1.665], [0.414, 3.503, 4.778], [11.527, 11.25, 1.489], [14.724, 9.584, 0.435], [6.252, 14.295, 8.229], [13.782, 1.859, 1.581], [5.72, 11.1, 6.253], [2.317, 10.171, 1.044], [11.345, 4.616, 14.69], [3.879, 5.962, 9.208], [7.954, 1.859, 6.284], [2.92, 10.158, 8.74], [6.355, 12.779, 11.956], [6.866, 12.609, 4.649], [4.892, 1.322, 11.735], [6.405, 8.32, 2.934], [13.043, 11.644, 4.746], [10.119, 13.144, 7.536], [5.053, 5.112, 12.404], [6.093, 7.776, 9.387], [8.501, 11.962, 0.322], [10.682, 3.058, 3.551], [4.054, 8.561, 12.476], [7.663, 5.324, 4.965], [13.992, 11.308, 8.291], [14.459, 5.116, 3.034], [1.865, 13.941, 1.109], [11.17, 3.087, 10.827], [12.218, 6.186, 11.249], [11.259, 14.522, 9.881]], "Te": [[7.399, 11.919, 8.171], [14.129, 6.86, 9.639], [2.697, 6.157, 11.774], [13.173, 13.445, 7.001], [8.961, 9.656, 11.433], [3.01, 3.062, 4.596], [14.672, 4.659, 7.025], [5.049, 10.158, 10.216], [5.537, 8.465, 6.419], [11.534, 6.526, 5.609], [7.878, 14.185, 1.646], [2.667, 1.701, 13.162], [5.124, 5.88, 3.257], [5.923, 4.738, 6.927], [9.81, 4.404, 6.319], [12.052, 10.522, 9.813], [14.299, 9.434, 6.526], [9.133, 10.404, 2.329], [6.636, 0.313, 13.324], [0.489, 3.888, 0.893], [2.432, 7.781, 7.774], [10.582, 10.956, 5.837], [14.034, 1.246, 4.126], [10.814, 11.962, 13.802], [3.319, 2.035, 7.31], [6.476, 7.289, 12.279], [7.998, 3.107, 2.896], [5.852, 3.474, 10.579], [10.109, 1.067, 12.004], [2.964, 12.168, 14.307], [8.708, 8.619, 8.897], [11.885, 13.458, 2.821], [12.154, 2.118, 8.556], [1.155, 11.571, 10.056], [8.056, 8.083, 5.266], [8.957, 4.242, 13.511], [2.855, 10.78, 3.515], [5.574, 12.731, 2.4], [14.357, 14.651, 0.049], [1.171, 2.999, 10.546], [1.067, 7.252, 3.459], [14.487, 7.25, 14.045], [11.932, 8.083, 13.061], [13.008, 4.008, 12.565], [14.039, 11.4, 13.508], [11.806, 5.656, 2.861], [6.472, 10.937, 13.926], [3.353, 11.977, 6.9], [8.073, 1.219, 8.916], [9.019, 12.485, 11.222], [0.904, 0.283, 7.19], [3.586, 1.105, 0.973], [8.279, 7.237, 1.313], [10.036, 5.368, 10.085], [1.365, 13.142, 3.581], [11.255, 2.081, 0.902], [13.115, 9.434, 2.48], [5.78, 0.085, 5.647], [13.745, 14.16, 11.045], [4.076, 8.315, 0.625], [5.123, 4.223, 0.082], [4.081, 14.524, 9.741], [10.038, 0.318, 5.558]]}}, "structure_relaxed_by_dft": {"cubic_cell_side_angstrom": 14.96, "positions_angstrom": {"Ge": [[2.104, 4.252, 8.574], [3.643, 5.944, 5.497], [9.638, 13.096, 4.033], [12.55, 8.186, 8.4], [14.766, 1.015, 9.399], [14.203, 9.696, 11.706], [7.928, 4.878, 0.744], [2.897, 6.235, 1.629], [0.337, 3.596, 4.919], [11.668, 11.408, 1.504], [14.908, 9.84, 0.425], [6.302, 14.5, 8.296], [14.028, 1.951, 1.658], [5.779, 11.309, 6.267], [2.299, 10.414, 1.036], [11.661, 4.733, 14.852], [4.02, 6.163, 9.311], [7.954, 1.933, 6.253], [2.965, 10.304, 8.824], [6.262, 12.712, 12.291], [7.036, 12.784, 4.673], [5.123, 1.263, 11.756], [6.538, 8.341, 2.936], [13.071, 11.785, 4.861], [9.892, 13.552, 7.584], [5.062, 5.011, 12.632], [5.917, 7.98, 9.818], [8.574, 12.03, 0.394], [10.86, 3.029, 3.547], [3.483, 8.217, 12.659], [7.54, 5.352, 5.194], [14.083, 11.358, 8.347], [14.723, 5.216, 3.145], [2.043, 14.254, 1.041], [11.675, 3.101, 10.908], [12.693, 6.247, 11.464], [11.323, 14.665, 9.94]], "Te": [[7.401, 12.096, 8.294], [14.586, 7.07, 9.889], [2.54, 5.631, 12.601], [13.385, 13.551, 7.036], [9.226, 9.636, 11.631], [2.962, 3.231, 4.757], [14.764, 4.685, 7.188], [4.935, 10.376, 10.489], [5.585, 8.689, 6.456], [11.592, 6.535, 5.731], [8.057, 14.395, 1.496], [2.942, 1.658, 13.252], [5.166, 5.92, 3.222], [5.621, 5.125, 7.218], [9.801, 4.527, 6.497], [12.17, 10.609, 9.944], [14.232, 9.41, 6.626], [9.287, 10.588, 2.467], [6.947, 0.196, 13.255], [0.592, 3.968, 1.026], [2.47, 7.912, 7.883], [10.562, 11.325, 6.02], [14.151, 1.347, 4.21], [10.824, 12.01, 13.965], [3.277, 2.12, 7.376], [6.158, 7.41, 12.523], [8.236, 3.26, 2.813], [6.026, 3.515, 10.728], [10.316, 1.245, 12.0], [2.984, 12.385, 14.46], [8.497, 8.582, 9.217], [12.206, 13.604, 2.872], [12.39, 1.964, 8.597], [1.098, 11.663, 10.078], [8.062, 8.106, 5.262], [9.316, 4.547, 13.546], [2.891, 10.979, 3.505], [5.717, 13.216, 2.432], [14.709, 0.075, 0.02], [1.198, 2.822, 10.626], [1.173, 7.354, 3.463], [14.916, 7.481, 14.168], [12.29, 8.109, 13.315], [13.403, 4.048, 12.79], [14.137, 11.636, 13.696], [12.074, 5.75, 3.036], [6.536, 10.905, 14.301], [3.375, 12.095, 6.943], [8.092, 1.281, 8.927], [8.899, 12.484, 11.532], [0.922, 0.158, 7.171], [3.898, 1.139, 0.852], [8.467, 7.338, 1.279], [10.634, 5.397, 10.107], [1.417, 13.332, 3.439], [11.488, 2.164, 0.941], [13.267, 9.533, 2.415], [5.83, 0.03, 5.726], [13.864, 14.174, 11.014], [3.981, 8.503, 0.486], [5.47, 4.173, 0.097], [4.158, 14.697, 9.813], [10.14, 0.531, 5.547]]}}, "run_times": ["melt and quench on a learned NEP in LAMMPS, and an anneal on PET-MAD-S 1.6, 6 runs (100 atoms): 1,169 to 1,877 s each on 4 vCPUs (AMD EPYC).", "r²SCAN+rVV10 relaxation in VASP, 6 runs (100 atoms): 411 to 1,979 s each on 16 vCPUs (AMD EPYC, Intel Xeon).", "r²SCAN response to a field in VASP, 3 runs (100 atoms): 2,071 to 3,984 s each on 16 vCPUs (AMD EPYC, Intel Xeon).", "r²SCAN+rVV10 force constants in VASP, 3 runs (100 atoms): 583 to 818 s each on 16 vCPUs (AMD EPYC).", "r²SCAN+rVV10 elastic constants in VASP, 6 runs (100 atoms): 784 to 2,289 s each on 16 vCPUs (AMD EPYC, Intel Xeon).", "HSE06 levels in VASP, 4 runs (100 atoms): 196 to 401 s each on 16 vCPUs (AMD EPYC, Intel Xeon).", "r²SCAN optical spectrum in VASP, 4 runs (100 atoms): 448 to 882 s each on 16 vCPUs (AMD EPYC, Intel Xeon).", "r²SCAN response to a field in VASP, with no result: 59 s on 16 vCPUs (Intel Xeon)."]}